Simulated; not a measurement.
{"material": "amorphous Hf₅₉Al₂₉Y₁₂ oxide", "family": "amorphous high-κ oxides", "design": {"base": "Hf", "second": "Y", "second_percent": 12, "third": "Al", "third_percent": 29, "fourth": null, "fourth_percent": 0, "nitrogen": 0}, "nominal_atomic_percent": {"Al": 10.38, "Hf": 21.11, "O": 64.22, "Y": 4.29}, "method": "One cell of this glass, which learned potentials quenched from the melt and DFT then relaxed. One cell's values scatter about the glass's. Springs kept the hot anions from pairing. So fast a quench leaves more disorder than a real glass has, and the composition may really crystallise or unmix. VASP then calculated the cells in r²SCAN+rVV10 at one k-point, without spin. A cell counts as relaxed if no force is over 0.15 eV/Å. A learned potential proposes how the ions follow a strain or a field, and directions in which it slides are pinned. That can leave one cell's modulus a fifth too high. The moduli are Voigt's averages, an upper bound. Neighbours are counted within 1.32 times the cation's usual distance to its three nearest anions, and their means are over the cations. The mean bond length averages each kind of bond's median. The formation energy is from the elements' crystals and molecules, whose runs had their own cutoff and k-meshes, with no correction. The electrons' responses are plain r²SCAN's. The spectrum is of independent electrons on a finer mesh, with the empty bands raised by HSE06's shift. Tauc's line is fitted where α is 30,000 to 200,000 per cm, and no gap is given where it ends well below the cells' lowest transitions. The index is at 633 nm, from ε∞ in a finite field, with that spectrum's dispersion.", "check_against_measurements": {"summary": "Against measurements on dense films and bulk glasses of oxides and oxynitrides, this method's mean error, and its root-mean-square error in a change, were: density 1% low and 5% (45 cases); Young's modulus 18% low and 21% (29 cases); index 1% high and 3% (34 cases); dielectric constant κ 3% low and 37% (76 cases); Tauc gap 13% low and 23% (31 cases, and 1 with no value). Over amorphous materials of all sorts, they were 1% high and 2% for 50 bond lengths, and 1% high and 13% for 53 coordination numbers. No formation energy or thermal conductivity was compared.", "properties": {"density": {"bar": "met", "least_change_taken_as_resolved": "12%"}, "Young's modulus": {"bar": "missed, with an error in a change of 21% (23% among films), against a bar of 11% and 64% for predicting no change", "least_change_taken_as_resolved": "26%"}, "refractive index": {"bar": "missed, with an error in a change of 4.1% among films, against a bar of 3.5% and 19% for predicting no change", "least_change_taken_as_resolved": "7%"}, "dielectric constant κ": {"bar": "missed, with an error in a change of 37% (45% among films), against a bar of 15% and 90% for predicting no change", "least_change_taken_as_resolved": "57%"}, "Tauc gap": {"bar": "missed, with an error in a change of 23%, against a bar of 9% and 39% for predicting no change", "least_change_taken_as_resolved": "26%"}, "mean bond length": {"bar": "missed, with an error in a change of 2.7% among films, against a bar of 2% and 22% for predicting no change", "least_change_taken_as_resolved": "4%"}, "mean coordination number": {"bar": "missed, with an error in a change of 13% (15% among films), against a bar of 10% and 69% for predicting no change", "least_change_taken_as_resolved": "17%"}}}, "atoms_in_the_cell": {"Al": 10, "Hf": 21, "O": 63, "Y": 4}, "density_g_per_cm3": 7.72, "youngs_modulus_gpa": 168.459, "mean_coordination": 5.971, "mean_bond_length_angstrom": 2.064, "formation_energy_ev_per_atom": -3.63, "static_dielectric_constant": 18.513, "refractive_index": 2.003, "tauc_gap_ev": 5.735, "bulk_modulus_gpa": 144.743, "shear_modulus_gpa": 64.493, "electronic_dielectric_constant": 3.908, "hse06_gap_between_levels_at_gamma_ev": 5.489, "failures": [], "structure_from_the_learned_potential": {"cubic_cell_side_angstrom": 10.52, "positions_angstrom": {"Al": [[2.838, 5.49, 7.738], [8.269, 7.352, 8.187], [5.042, 7.829, 7.612], [9.325, 9.816, 9.498], [1.922, 3.563, 5.765], [5.469, 0.22, 4.051], [9.425, 1.924, 1.31], [5.955, 5.228, 8.164], [3.348, 4.195, 2.836], [9.926, 5.199, 2.666]], "Hf": [[6.484, 2.922, 2.508], [4.893, 3.182, 5.68], [4.125, 1.056, 0.926], [1.14, 6.328, 4.636], [8.077, 5.009, 5.598], [0.223, 7.167, 0.737], [1.883, 1.359, 3.714], [2.752, 8.994, 5.742], [10.324, 9.668, 6.205], [4.07, 6.488, 0.198], [8.562, 4.676, 0.122], [7.51, 8.409, 5.265], [3.392, 8.609, 2.522], [6.496, 2.43, 9.613], [9.62, 2.115, 7.554], [2.895, 1.337, 8.144], [0.106, 5.342, 8.363], [2.318, 8.655, 8.933], [1.814, 3.573, 0.194], [8.743, 9.837, 2.626], [9.294, 2.339, 4.252]], "O": [[2.377, 4.753, 4.207], [8.953, 5.955, 7.146], [7.535, 8.605, 1.698], [0.259, 5.036, 0.166], [5.609, 0.562, 9.779], [4.371, 8.241, 9.237], [3.844, 10.263, 7.223], [4.768, 2.245, 7.717], [1.179, 5.183, 6.51], [3.158, 2.264, 9.958], [9.275, 9.011, 4.404], [6.267, 4.487, 6.569], [9.325, 0.91, 5.675], [6.008, 6.78, 0.187], [2.55, 0.061, 2.191], [1.307, 2.227, 7.204], [7.632, 1.72, 8.088], [1.9, 4.287, 8.834], [1.686, 6.721, 8.782], [3.199, 4.897, 1.146], [7.92, 8.871, 9.166], [4.336, 5.538, 8.802], [5.828, 1.37, 5.352], [9.718, 5.512, 4.372], [9.146, 0.183, 0.53], [4.092, 9.674, 4.26], [3.132, 2.225, 5.1], [3.478, 7.349, 6.923], [3.469, 4.289, 6.557], [8.049, 1.426, 2.686], [6.906, 9.755, 3.933], [0.445, 2.085, 0.333], [2.665, 2.647, 2.161], [2.608, 10.47, 9.829], [0.854, 7.892, 5.871], [4.715, 9.642, 1.375], [9.211, 3.409, 6.089], [9.881, 0.188, 8.118], [1.41, 10.344, 4.937], [7.577, 3.546, 4.184], [10.381, 8.756, 1.9], [7.058, 4.609, 1.587], [2.406, 7.852, 0.682], [9.57, 3.705, 8.841], [0.3, 8.828, 9.831], [5.176, 1.292, 2.719], [8.743, 8.509, 6.856], [5.365, 2.719, 0.754], [10.444, 0.991, 2.773], [7.149, 6.608, 4.566], [0.714, 2.808, 4.543], [6.529, 6.868, 7.887], [0.84, 6.215, 2.523], [5.941, 8.888, 6.491], [4.518, 6.992, 2.219], [8.966, 6.211, 1.568], [1.533, 9.648, 7.418], [6.94, 4.416, 9.32], [2.57, 7.688, 4.107], [9.63, 3.546, 2.22], [8.087, 2.621, 0.298], [9.239, 6.533, 9.523], [4.955, 3.888, 3.609]], "Y": [[5.996, 0.414, 7.303], [6.738, 6.618, 2.289], [0.921, 10.455, 0.807], [6.231, 8.994, 10.514]]}}, "structure_relaxed_by_dft": {"cubic_cell_side_angstrom": 10.5, "positions_angstrom": {"Al": [[2.825, 5.465, 7.727], [8.245, 7.34, 8.169], [5.028, 7.824, 7.598], [9.301, 9.801, 9.472], [1.926, 3.545, 5.757], [5.46, 0.224, 4.039], [9.382, 1.918, 1.296], [5.938, 5.221, 8.138], [3.343, 4.192, 2.82], [9.917, 5.189, 2.655]], "Hf": [[6.498, 2.901, 2.463], [4.903, 3.19, 5.619], [4.122, 1.037, 0.91], [1.147, 6.309, 4.629], [8.063, 4.99, 5.583], [0.223, 7.156, 0.725], [1.881, 1.35, 3.705], [2.756, 8.983, 5.725], [10.313, 9.649, 6.195], [4.065, 6.483, 0.191], [8.532, 4.658, 0.129], [7.501, 8.387, 5.25], [3.37, 8.589, 2.513], [6.407, 2.447, 9.559], [9.592, 2.11, 7.555], [2.908, 1.343, 8.13], [0.097, 5.338, 8.348], [2.314, 8.636, 8.907], [1.803, 3.57, 0.198], [8.737, 9.818, 2.623], [9.28, 2.335, 4.247]], "O": [[2.383, 4.732, 4.202], [8.93, 5.949, 7.129], [7.539, 8.578, 1.697], [0.259, 5.032, 0.176], [5.581, 0.553, 9.783], [4.364, 8.221, 9.23], [3.854, 10.247, 7.22], [4.82, 2.253, 7.767], [1.187, 5.172, 6.501], [3.148, 2.264, 9.945], [9.266, 8.991, 4.397], [6.25, 4.484, 6.548], [9.301, 0.907, 5.672], [6.007, 6.766, 0.185], [2.547, 0.062, 2.171], [1.31, 2.222, 7.189], [7.636, 1.694, 8.112], [1.891, 4.275, 8.819], [1.678, 6.702, 8.789], [3.184, 4.895, 1.139], [7.894, 8.867, 9.129], [4.324, 5.52, 8.789], [5.814, 1.364, 5.351], [9.709, 5.471, 4.364], [9.113, 0.183, 0.523], [4.066, 9.685, 4.243], [3.137, 2.207, 5.095], [3.453, 7.345, 6.938], [3.474, 4.257, 6.555], [8.037, 1.411, 2.681], [6.888, 9.73, 3.923], [0.422, 2.087, 0.32], [2.637, 2.652, 2.162], [2.616, 10.455, 9.8], [0.855, 7.875, 5.866], [4.717, 9.605, 1.391], [9.199, 3.402, 6.084], [9.889, 0.186, 8.106], [1.405, 10.311, 4.912], [7.542, 3.522, 4.183], [10.376, 8.753, 1.891], [7.029, 4.619, 1.585], [2.404, 7.847, 0.678], [9.55, 3.701, 8.839], [0.299, 8.814, 9.8], [5.178, 1.289, 2.701], [8.725, 8.499, 6.844], [5.327, 2.736, 0.744], [10.426, 0.997, 2.763], [7.15, 6.588, 4.559], [0.717, 2.8, 4.542], [6.507, 6.861, 7.878], [0.842, 6.221, 2.522], [5.921, 8.865, 6.464], [4.501, 6.973, 2.212], [8.95, 6.198, 1.562], [1.544, 9.641, 7.392], [6.929, 4.415, 9.289], [2.597, 7.656, 4.119], [9.589, 3.54, 2.208], [8.012, 2.614, 0.326], [9.225, 6.534, 9.503], [4.949, 3.876, 3.588]], "Y": [[6.014, 0.4, 7.295], [6.716, 6.611, 2.297], [0.917, 10.453, 0.789], [6.231, 8.978, 0.007]]}}, "run_times": ["melt and quench on the learned potential PET-MAD-S 1.6 (with VASP's single points, to correct its pressure), 6 runs (98 to 103 atoms): 4,266 to 5,385 s each on 4 vCPUs (Intel Xeon).", "r²SCAN+rVV10 relaxation in VASP, 6 runs (98 to 103 atoms): 304 to 621 s each on 16 vCPUs (AMD EPYC, Intel Xeon).", "r²SCAN response to a field in VASP, 4 runs (98 to 103 atoms): 903 to 1,719 s each on 16 vCPUs (AMD EPYC, Intel Xeon).", "r²SCAN+rVV10 force constants in VASP, 4 runs (98 to 103 atoms): 616 to 1,649 s each on 16 vCPUs (AMD EPYC, Intel Xeon).", "r²SCAN+rVV10 elastic constants in VASP, 6 runs (98 to 103 atoms): 710 to 1,176 s each on 16 vCPUs (AMD EPYC, Intel Xeon).", "HSE06 levels in VASP, 4 runs (98 to 103 atoms): 168 to 284 s each on 16 vCPUs (AMD EPYC, Intel Xeon).", "r²SCAN optical spectrum in VASP, 4 runs (98 to 103 atoms): 676 to 1,128 s each on 16 vCPUs (AMD EPYC, Intel Xeon)."]}